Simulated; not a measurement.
{"material": "amorphous La₂O₃", "defect": "Mo in place of La", "method": "These results are calculated by density functional theory, in the hybrid HSE06 unless a key names another functional. The film is modelled by 6 periodic cells, with no surface, which were chosen from 9 for a low energy and a wide gap. First the learned potential PET-MAD-S 1.6 quenched them from the melt at about 400 K/ps, with springs to keep hot anions from pairing. r²SCAN then aged each by keeping whichever of over 100 local disturbances lowered it, and r²SCAN+rVV10 relaxed it to zero stress. Plain r²SCAN then relaxed its atoms once more. Each site is a random La atom of a cell. The film only relaxes about the defect, and isn't melted or annealed with it, so an impurity that was there during growth may be bonded otherwise. Our plane-wave PAW DFT code relaxed each charge at fixed volume and spin, first in r²SCAN (500 eV) from distorted starts and from the neighbouring charges' structures, and then in HSE06 (450 eV) from the best of those, at Γ. Spin–orbit coupling and zero-point motion are left out. Charged cells have Kumagai and Oba's correction, and vertical levels that of Gake et al., both in our own code, with the film's dielectric constants from perturbation theory in r²SCAN, at Γ in one to three of its cells.", "known_error": "In our tests, mostly on vacancies, H and main-group guests in oxides and nitrides, a site's thermodynamic level in HSE06 moved by 0.05 eV in VASP at the same structures (root mean square), by 0.2 in a cell four times as large, and by 0.2 with 60% more starts, which moved a mean of six sites by 0.1. Most hardly moved, and a few by 1 eV or more. Those starts moved HSE06's vertical levels by 0.4 eV, and formation energies in both HSE06 and r²SCAN by 0.2, apart from two sites in Si₃N₄. Where we compared them, HSE06's gaps of such cells lay from about 1.5 eV under measured ones (SiO₂ and AlN) to about 1 over (Nb₂O₅), so whether a level near an edge is in a real film's gap isn't settled.", "check_against_measurements": "In HSE06, eleven vertical levels in amorphous oxides were 0.9 eV from measured absorption, photoemission and detrapping energies (root mean square), which misses our bar of 0.6, though an absorption also has the attraction that these leave out. The error in a change was 1.2 eV, against 2.1 for predicting none. HSE06's thermodynamic levels in two silicate glasses failed against redox potentials in melts: under 80% of pairs were in order, and changes were worse than predicting none. A melt compensates each charge and these cells don't, and the errors follow the defect's charge, by about 1 eV for each unit.", "definitions": "A level is the Fermi level at which two relaxed charges are equal in energy, whatever barrier lies between them. A vertical level keeps the atoms of its first charge, and has no attraction between electron and hole. Each method's edges are its own highest filled and lowest empty levels of the same cell with nothing added. They can be tail states, and they and the film's own traps can lie on the miscoordinated atoms that a fast quench leaves. U is the level at which a charge gains an electron less that at which it loses one. It is given only at sites where every carrier is on or beside the defect, and the spin on the Mo changes in both steps with no bond between anions made or broken, so its mean needn't be the difference of the mean levels. A carrier counts as spread if under about half of it lies in a sphere of 15 atoms' volume. So small a cell can't hold a shallow, hydrogen-like state. A state with no unpaired electron is spin-restricted. Each method has its own state of each charge, which is the lowest that it found, except that one with a spread carrier has to be 0.7 eV lower to count, and one with a carrier trapped elsewhere 0.5 eV. Charges that weren't tried can be lower, as the film itself can trap further carriers. A bond is any contact within 0.45 Å of the covalent radii's sum that no third atom bridges at over 80°. Formation energies have the Fermi level at the method's own valence edge, and exchange atoms with bcc Mo and double hcp La. They leave out what the glass itself gained, where undoing the defect shows a gain. If the Mo held all the change, its formal valence would be the charge plus 3. An atom's spin or share is that in its Voronoi cell.", "charges_tried": ["+3", "+2", "+1", "0", "−1"], "site": "1 of 6", "place_angstrom": [4.69, 2.47, 7.89], "bonds_of_the_La_that_was_there_in_r2scan": "O at 2.38, O at 2.39, O at 2.40, O at 2.41, O at 2.46, O at 2.62 Å", "the_host_cells_atoms_by_number_of_bonds_in_r2scan": {"La": {"5": 2, "6": 22, "7": 17, "8": 1}, "O": {"3": 2, "4": 44, "5": 15, "6": 2}}, "structure_before_relaxing_made_from_the_r2scan_host": {"lattice_angstrom": [[12.027, 0.23, 0.23], [0.225, 12.414, -0.317], [0.245, -0.328, 12.133]], "positions_angstrom": {"La1": [8.21, 11.82, 6.51], "La2": [6.06, 0.1, 10.28], "La3": [2.31, 11.12, 9.7], "La4": [4.23, 10.18, 3.52], "La5": [5.82, 3.58, 11.82], "La6": [10.24, 11.91, 10.28], "La7": [8.06, 4.83, 2.61], "La8": [2.68, 5.59, 10.48], "La9": [1.64, 2.22, 10.28], "La10": [10.46, 7.85, 5.32], "La11": [8.44, 8.94, 8.68], "La12": [3.69, 0.41, 1.14], "La13": [8.68, 6.9, 11.78], "La14": [6.08, 7.59, 5.55], "La15": [1.89, 1.33, 4.78], "La16": [1.86, 6.72, 3.96], "La17": [10.92, 2.04, 8.06], "La18": [7.89, 3.05, 5.91], "La19": [10.48, 9.98, 0.78], "La20": [12.02, 8.44, 9.94], "La21": [5.65, 0.74, 4.33], "La22": [10.21, 0.74, 4.25], "La23": [6.44, 10.21, 0.36], "La24": [6.69, 5.4, 8.74], "La25": [4.8, 11.11, 6.89], "La26": [12.77, 10.44, 3.64], "La27": [10.15, 3.08, 11.61], "La28": [5.02, 7.0, 1.94], "La29": [11.16, 4.2, 4.68], "La30": [8.05, 9.98, 3.64], "La31": [2.45, 8.18, 7.1], "La32": [12.13, 0.87, 1.32], "La33": [2.09, 3.74, 1.67], "La34": [11.43, 6.48, 1.63], "La35": [10.75, 5.68, 8.29], "La36": [7.64, 1.15, 1.41], "La37": [1.79, 4.49, 6.97], "La38": [4.96, 8.41, 9.93], "La39": [-0.36, 10.62, 6.63], "La40": [4.68, 4.27, 4.52], "La41": [2.13, 8.89, 0.52], "O42": [6.67, 15.31, 3.55], "O43": [10.18, 0.83, 12.66], "O44": [6.18, 3.08, 9.66], "O45": [8.02, 11.68, 11.45], "O46": [12.71, 5.19, 3.24], "O47": [3.74, 9.72, 8.36], "O48": [10.08, 10.51, 5.04], "O49": [8.19, 8.41, 5.53], "O50": [3.61, -0.27, 5.23], "O51": [4.93, 5.98, 10.16], "O52": [11.24, 11.61, 2.31], "O53": [4.13, 9.05, 5.65], "O54": [0.99, 9.72, 8.24], "O55": [7.79, 3.27, 0.75], "O56": [0.81, 8.76, 5.38], "O57": [8.37, 9.17, 1.33], "O58": [9.26, 3.05, 3.93], "O59": [9.66, 4.15, 6.99], "O60": [2.84, 3.67, 8.86], "O61": [6.36, 1.2, 6.61], "O62": [0.34, 0.31, 9.21], "O63": [3.15, 6.08, 5.79], "O64": [12.26, -0.14, 5.5], "O65": [0.18, 1.83, 3.12], "O66": [6.65, 5.93, 0.74], "O67": [6.82, 10.91, 8.23], "O68": [5.76, 1.3, 12.34], "O69": [12.46, 2.97, 6.36], "O70": [11.65, 3.73, 9.54], "O71": [9.92, 6.11, 3.69], "O72": [10.47, 8.05, 7.76], "O73": [12.19, 3.25, 0.33], "O74": [6.25, 5.93, 3.83], "O75": [5.4, -0.7, 2.39], "O76": [9.75, 11.13, 8.1], "O77": [3.37, 2.08, 2.91], "O78": [2.57, 8.07, 10.4], "O79": [2.37, 11.26, 1.96], "O80": [3.37, 2.91, 5.96], "O81": [1.17, 6.3, 8.57], "O82": [11.95, 6.03, 6.03], "O83": [6.0, 8.74, 3.21], "O84": [3.52, 5.35, 2.78], "O85": [7.18, 8.46, 10.69], "O86": [1.92, 6.2, 12.65], "O87": [3.96, 0.41, 8.9], "O88": [8.23, 12.45, 3.33], "O89": [9.57, 5.42, 0.74], "O90": [2.79, 8.46, 2.81], "O91": [9.47, 1.61, 9.86], "O92": [2.41, 12.83, 11.41], "O93": [6.44, 10.93, 5.06], "O94": [6.06, 4.38, 6.74], "O95": [6.32, 7.57, 7.95], "O96": [8.83, 6.16, 9.56], "O97": [11.71, 8.67, 2.54], "O98": [3.4, 3.55, 11.76], "O99": [4.47, 8.76, 0.38], "O100": [9.95, 9.49, 10.46], "O101": [0.57, 10.22, 11.31], "O102": [11.13, 7.52, 11.95], "O103": [4.73, -1.43, 11.38], "O104": [9.4, 1.2, 6.42], "Mo105": [4.69, 2.47, 7.89]}}, "gap_in_hse06_ev": 4.92, "gap_in_r2scan_ev": 3.86, "levels": [{"charges": "+3/+2", "above_valence_edge_in_hse06_ev": 2.22, "below_conduction_edge_in_hse06_ev": 2.7, "above_valence_edge_in_r2scan_ev": 1.79}, {"charges": "+2/+1", "above_valence_edge_in_hse06_ev": 2.88, "below_conduction_edge_in_hse06_ev": 2.04, "above_valence_edge_in_r2scan_ev": 2.24}, {"charges": "+1/0", "above_valence_edge_in_hse06_ev": 3.22, "below_conduction_edge_in_hse06_ev": 1.71, "above_valence_edge_in_r2scan_ev": 2.53}, {"charges": "0/−1", "above_valence_edge_in_hse06_ev": 4.1, "below_conduction_edge_in_hse06_ev": 0.82, "above_valence_edge_in_r2scan_ev": 3.39}], "vertical_levels": [{"from_charge": "+3", "to_charge": "+2", "above_valence_edge_in_hse06_ev": 3.43, "below_conduction_edge_in_hse06_ev": 1.49}, {"from_charge": "+2", "to_charge": "+3", "above_valence_edge_in_hse06_ev": 1.1, "below_conduction_edge_in_hse06_ev": 3.82}, {"from_charge": "+2", "to_charge": "+1", "above_valence_edge_in_hse06_ev": 4.02, "below_conduction_edge_in_hse06_ev": 0.9}, {"from_charge": "+1", "to_charge": "+2", "above_valence_edge_in_hse06_ev": 1.74, "below_conduction_edge_in_hse06_ev": 3.18}, {"from_charge": "+1", "to_charge": "0", "above_valence_edge_in_hse06_ev": 4.47, "below_conduction_edge_in_hse06_ev": 0.46}, {"from_charge": "0", "to_charge": "+1", "above_valence_edge_in_hse06_ev": 1.98, "below_conduction_edge_in_hse06_ev": 2.94}, {"from_charge": "−1", "to_charge": "0", "above_valence_edge_in_hse06_ev": 2.22, "below_conduction_edge_in_hse06_ev": 2.7}], "u_by_charge_in_hse06_ev": {"+2": 0.66, "+1": 0.34, "0": 0.88}, "states_in_hse06": [{"charge": "+3", "unpaired_electrons": 0, "lowest_of_the_charges_tried_at_fermi_levels": "below 2.22 eV", "formation_energy_in_r2scan_ev": -1.25, "correction_included_in_hse06_ev": 0.45, "bonds_of_the_added_Mo": "O at 1.79, O at 1.82, O at 1.84, O at 1.92, O at 1.93 Å", "unpaired_electrons_tried_in_either_method": [0], "starts": {"HSE06": 3, "r²SCAN": 8}, "largest_force_ev_per_angstrom": 0.014, "relaxed_positions_of_atoms_that_moved_over_0.15_angstrom": {"La3": [2.16, 10.95, 9.79], "La5": [5.9, 3.61, 11.69], "La6": [10.32, 12.03, 10.2], "La10": [10.44, 7.67, 5.46], "La11": [8.44, 9.09, 8.76], "La13": [8.61, 6.77, 11.79], "La15": [1.86, 1.15, 4.6], "La17": [11.04, 2.01, 7.94], "La18": [7.93, 3.21, 5.96], "La24": [6.68, 5.52, 8.63], "La33": [2.18, 3.91, 1.63], "La35": [10.72, 5.54, 8.41], "La40": [4.76, 4.4, 4.59], "La41": [2.07, 8.72, 0.48], "O42": [6.64, 15.34, 3.73], "O44": [5.81, 3.0, 9.08], "O48": [9.89, 10.76, 5.1], "O56": [0.65, 8.72, 5.31], "O59": [9.85, 4.09, 6.95], "O60": [3.22, 3.35, 8.75], "O61": [6.0, 1.43, 6.94], "O66": [6.54, 5.82, 0.71], "O69": [12.7, 2.93, 6.27], "O70": [11.98, 3.65, 9.32], "O72": [10.31, 7.84, 7.91], "O78": [2.63, 7.94, 10.34], "O79": [2.28, 11.63, 2.25], "O80": [3.86, 2.82, 6.35], "O87": [3.97, 0.75, 8.66], "O88": [8.14, 12.53, 3.22], "O90": [2.66, 8.56, 2.83], "O91": [9.56, 1.72, 9.76], "O93": [6.51, 11.09, 5.13], "O94": [6.39, 5.03, 6.42], "O96": [8.78, 5.56, 9.8], "O97": [11.82, 8.74, 2.22], "O98": [3.56, 3.6, 11.75], "O100": [10.08, 9.63, 10.41], "O101": [0.73, 9.96, 11.34], "O102": [10.95, 7.41, 11.84], "Mo105": [4.59, 2.27, 7.94]}}, {"charge": "+2", "unpaired_electrons": 1, "carriers": "on or beside the defect", "lowest_of_the_charges_tried_at_fermi_levels": "above 2.22 eV and below 2.88 eV", "formation_energy_in_r2scan_ev": 0.54, "correction_included_in_hse06_ev": 0.15, "bonds_of_the_added_Mo": "O at 1.84, O at 1.84, O at 1.88, O at 2.04, O at 2.08 Å", "atoms_with_most_spin": [{"atom": "Mo105", "spin": 0.77}], "unpaired_electrons_tried_in_either_method": [1], "starts": {"HSE06": 2, "r²SCAN": 9}, "largest_force_ev_per_angstrom": 0.036, "relaxed_positions_of_atoms_that_moved_over_0.15_angstrom": {"La3": [2.17, 10.95, 9.79], "La5": [5.93, 3.6, 11.67], "La10": [10.44, 7.7, 5.43], "La11": [8.45, 9.07, 8.75], "La15": [1.86, 1.16, 4.62], "La24": [6.69, 5.5, 8.61], "La33": [2.18, 3.92, 1.62], "La40": [4.76, 4.39, 4.57], "La41": [2.08, 8.69, 0.47], "O44": [5.86, 3.0, 9.1], "O48": [9.94, 10.67, 5.07], "O59": [9.82, 4.06, 6.97], "O60": [3.12, 3.38, 8.78], "O61": [6.12, 1.32, 6.86], "O65": [0.04, 1.81, 3.17], "O69": [12.69, 2.93, 6.29], "O70": [11.87, 3.63, 9.41], "O72": [10.33, 7.88, 7.87], "O78": [2.64, 7.92, 10.32], "O79": [2.29, 11.64, 2.26], "O80": [3.87, 2.81, 6.31], "O81": [1.19, 6.14, 8.58], "O86": [1.91, 6.07, 12.55], "O87": [4.04, 0.72, 8.71], "O90": [2.68, 8.56, 2.82], "O94": [6.38, 5.0, 6.41], "O96": [8.79, 5.67, 9.75], "O97": [11.82, 8.71, 2.25], "O98": [3.61, 3.62, 11.77], "O100": [10.08, 9.61, 10.41], "O101": [0.74, 9.93, 11.34], "O102": [10.98, 7.42, 11.85], "Mo105": [4.63, 2.32, 7.91]}}, {"charge": "+1", "unpaired_electrons": 2, "carriers": "on or beside the defect", "lowest_of_the_charges_tried_at_fermi_levels": "above 2.88 eV and below 3.22 eV", "formation_energy_in_r2scan_ev": 2.78, "correction_included_in_hse06_ev": 0.0, "bonds_of_the_added_Mo": "O at 1.97, O at 2.00, O at 2.07, O at 2.13, O at 2.17, O at 2.24 Å", "atoms_with_most_spin": [{"atom": "Mo105", "spin": 1.6}], "unpaired_electrons_tried_in_either_method": [0, 2], "starts": {"HSE06": 3, "r²SCAN": 9}, "largest_force_ev_per_angstrom": 0.028, "relaxed_positions_of_atoms_that_moved_over_0.15_angstrom": {"La3": [2.13, 10.95, 9.71], "La6": [10.23, 12.01, 10.16], "La9": [1.95, 2.25, 10.26], "La10": [10.44, 7.85, 5.55], "La13": [8.59, 6.73, 11.84], "La14": [6.16, 7.82, 5.61], "La17": [11.08, 2.0, 7.95], "La18": [7.88, 2.97, 6.04], "La25": [4.73, 11.26, 6.84], "La35": [10.7, 5.51, 8.41], "La37": [1.83, 4.41, 7.13], "La40": [4.71, 4.37, 4.75], "O42": [6.64, 15.38, 3.71], "O44": [5.96, 2.83, 9.49], "O45": [8.0, 11.76, 11.3], "O48": [10.24, 10.48, 4.9], "O49": [8.23, 8.7, 5.77], "O51": [5.05, 5.95, 10.29], "O54": [0.94, 9.51, 8.2], "O57": [8.38, 9.33, 1.39], "O60": [3.24, 3.64, 8.8], "O61": [6.23, 1.2, 6.76], "O62": [0.19, -0.06, 8.9], "O66": [6.6, 5.81, 0.92], "O69": [12.58, 3.0, 6.26], "O70": [12.16, 3.66, 9.23], "O71": [9.95, 6.27, 3.83], "O72": [10.29, 7.79, 8.0], "O74": [6.28, 5.98, 4.08], "O77": [3.22, 2.03, 2.79], "O78": [2.72, 8.03, 10.39], "O80": [3.66, 2.68, 6.17], "O82": [11.9, 5.99, 6.19], "O87": [4.02, 0.87, 8.69], "O89": [9.56, 5.37, 0.94], "O91": [9.68, 1.79, 9.81], "O92": [2.38, 12.75, 11.29], "O94": [5.91, 4.1, 6.97], "O96": [8.78, 5.47, 9.91], "O97": [11.92, 8.8, 2.19], "O100": [10.06, 9.64, 10.41], "O101": [0.7, 9.99, 11.29], "O102": [10.89, 7.42, 11.88]}}, {"charge": "0", "unpaired_electrons": 3, "carriers": "on or beside the defect", "lowest_of_the_charges_tried_at_fermi_levels": "above 3.22 eV and below 4.10 eV", "formation_energy_in_r2scan_ev": 5.32, "bonds_of_the_added_Mo": "O at 2.15, O at 2.18, O at 2.18, O at 2.20, O at 2.21, O at 2.25 Å", "atoms_with_most_spin": [{"atom": "Mo105", "spin": 2.42}], "unpaired_electrons_tried_in_either_method": [1, 3], "starts": {"HSE06": 1, "r²SCAN": 14}, "largest_force_ev_per_angstrom": 0.021, "relaxed_positions_of_atoms_that_moved_over_0.15_angstrom": {"La2": [5.92, 0.25, 10.19], "La3": [2.17, 10.98, 9.69], "La6": [10.19, 12.03, 10.15], "La9": [2.02, 2.22, 10.22], "La10": [10.44, 7.87, 5.54], "La13": [8.6, 6.74, 11.82], "La14": [6.16, 7.79, 5.63], "La17": [11.09, 2.01, 7.95], "La24": [6.61, 5.29, 8.81], "La25": [4.7, 11.3, 6.88], "La28": [5.07, 7.02, 2.09], "La35": [10.73, 5.53, 8.39], "La37": [1.85, 4.38, 7.11], "La40": [4.7, 4.35, 4.74], "O42": [6.64, 15.36, 3.69], "O44": [6.0, 2.8, 9.63], "O45": [7.99, 11.78, 11.31], "O48": [10.26, 10.41, 4.88], "O49": [8.21, 8.71, 5.81], "O51": [5.05, 5.96, 10.3], "O54": [0.96, 9.53, 8.2], "O57": [8.39, 9.37, 1.4], "O60": [3.26, 3.7, 8.8], "O61": [6.25, 1.22, 6.75], "O62": [0.17, -0.07, 8.88], "O66": [6.64, 5.85, 0.92], "O70": [12.21, 3.66, 9.19], "O71": [9.94, 6.3, 3.82], "O72": [10.31, 7.82, 7.99], "O74": [6.29, 5.97, 4.06], "O77": [3.19, 2.02, 2.76], "O78": [2.72, 8.02, 10.4], "O80": [3.54, 2.71, 6.06], "O82": [11.91, 6.01, 6.17], "O87": [3.9, 0.75, 8.8], "O89": [9.58, 5.38, 0.93], "O90": [2.9, 8.35, 2.83], "O91": [9.68, 1.81, 9.81], "O94": [5.94, 4.16, 6.92], "O96": [8.8, 5.5, 9.89], "O97": [11.94, 8.82, 2.18], "O100": [10.07, 9.66, 10.41], "O101": [0.72, 10.0, 11.29], "O102": [10.9, 7.45, 11.89]}}, {"charge": "−1", "unpaired_electrons": 4, "carriers": "on or beside the defect", "lowest_of_the_charges_tried_at_fermi_levels": "above 4.10 eV", "formation_energy_in_r2scan_ev": 8.7, "correction_included_in_hse06_ev": 0.1, "bonds_of_the_added_Mo": "O at 2.15, O at 2.15, O at 2.17, O at 2.22 Å", "atoms_with_most_spin": [{"atom": "Mo105", "spin": 3.19}, {"atom": "O80", "spin": 0.12, "from_the_added_atom_angstrom": 2.2, "bonds": "Mo at 2.17, La at 2.40, La at 2.52, La at 2.54 Å"}, {"atom": "O44", "spin": 0.12, "from_the_added_atom_angstrom": 2.1, "bonds": "Mo at 2.15, La at 2.28, La at 2.64, La at 2.81 Å"}, {"atom": "O60", "spin": 0.11, "from_the_added_atom_angstrom": 2.1, "bonds": "Mo at 2.15, La at 2.30, La at 2.38, La at 2.62 Å"}], "other_minima": [{"uncorrected_energy_over_this_in_hse06_ev": 0.18, "unpaired_electrons": 2, "carriers": "some trapped elsewhere in the film"}], "unpaired_electrons_tried_in_either_method": [0, 2, 4], "starts": {"HSE06": 2, "r²SCAN": 14}, "largest_force_ev_per_angstrom": 0.05, "relaxed_positions_of_atoms_that_moved_over_0.15_angstrom": {"La1": [8.06, 12.07, 6.62], "La2": [5.77, 0.23, 10.23], "La6": [10.13, 12.05, 10.19], "La9": [1.75, 2.11, 10.19], "La32": [12.07, 1.01, 1.3], "La40": [4.75, 4.38, 4.65], "O44": [5.91, 2.79, 9.57], "O45": [7.94, 11.78, 11.36], "O48": [10.26, 10.31, 4.87], "O57": [8.37, 9.35, 1.39], "O60": [3.04, 3.55, 8.81], "O61": [6.27, 1.47, 6.73], "O67": [6.75, 11.07, 8.26], "O70": [11.87, 3.71, 9.38], "O72": [10.36, 7.97, 7.86], "O77": [3.22, 2.03, 2.86], "O80": [3.53, 2.79, 6.0], "O87": [3.67, 0.23, 8.99], "O91": [9.49, 1.76, 9.74], "O93": [6.46, 11.12, 5.15], "O94": [6.47, 5.09, 6.38], "O96": [8.78, 5.69, 9.72], "O97": [11.9, 8.77, 2.23], "O100": [10.05, 9.67, 10.39], "O101": [0.72, 9.99, 11.35], "O102": [10.95, 7.49, 11.85]}}]}